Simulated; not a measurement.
{"formula": "UFe2Ni", "space_group": "P4/mmm", "property": "relaxed structure and formation energy", "method": {"name": "r²SCAN", "program": "dft", "known_error": "On compounds of Pa to Cm in our tests, with or without rVV10, it missed over 50 measured formation enthalpies by 0.07 to 0.08 eV per atom and 147 volumes by 2.2% on average. Its competing phases and elements may have used any of our builds. Put on one zero, their energies agreed within 0.13 meV per atom in nine of ten, but about one magnetic run in fifty ended in another state."}, "notes": ["A learned potential took the relaxation's first steps, and DFT finished it. No distortion of lower symmetry was looked for, except any that an order of spins or orbitals brings, so the crystal may be unstable against one.", "The values with spin–orbit coupling rest on a further run, with no atom moved and the spins started along c. All the others leave it out. With Pa to Cm we haven't tested the coupling's effect on the formation energy against measurement, and it can differ much between functionals and between programs.", "The hull is built from a list of measured and predicted phases of these elements, in the same method. Most of those were relaxed by a learned potential and then loosely by DFT, which in a few left the potential's cell as it was.", "In our tests the cohesive energies of 22 transition metals missed by 0.4 eV per atom on average, and a compound carries its elements' errors in proportion.", "In our tests the cohesive energies of Th to Cm missed by up to 1 eV per atom.", "The states at the Fermi level are averaged over about 0.1 eV.", "Our list of phases has no other structure of this formula, so none was compared.", "r²SCAN puts the magnetic metals Cr, Fe and Co too low in energy beside many of their compounds, so one that has been made can seem unstable, most of all where that element is among its competing phases. In our tests, the formation energies of CoSb, Co₂P, Zr₂Co, HfCo₂, FeGe, FeSi and Cr₃Si lay about 0.1 to 0.2 eV per atom above measured ones, but those of Pt's alloys with Cr or Fe (CrPt₃, FePt, FePt₃ and Fe₃Pt) lay about as far below.", "A partly filled 5f shell has several states in r²SCAN, and a calculation can end in one that is up to 0.1 eV per atom above the lowest, with another gap and another ranking of the magnetic orders. In our tests, r²SCAN's volumes for metals with moments on uranium ran from 4% too small to 7% too large.", "The moments on uranium are the spins alone, without the orbital moment, which opposes the spin and is usually as large or larger. The real moments on uranium, and their order, may be quite different, and in many such metals they vanish.", "Uranium has no stable isotope, so this crystal is radioactive.", "DFT can miss strong correlation in the 5f bands of uranium, so the real states at the Fermi level may be quite different.", "r²SCAN can give a metal moments that are too large, or that the real one lacks, and can choose the wrong order."], "structure": {"cell": {"a": 3.828, "c": 3.715}, "sites": [["U", "1a", 0, 0, 0], ["Fe", "2e", 0, 0.5, 0.5], ["Ni", "1c", 0.5, 0.5, 0]], "relaxed_in": "r²SCAN", "before_relaxation": {"source": "a calculated one from the Alexandria database", "space_group": "P4/mmm", "cell": {"a": 3.851, "c": 3.631}, "sites": [["U", "1a", 0, 0, 0], ["Fe", "2e", 0, 0.5, 0.5], ["Ni", "1c", 0.5, 0.5, 0]]}}, "values": {"formation_energy_eV_per_atom": 0.012, "energy_above_hull_meV_per_atom": 159, "cohesive_energy_eV_per_atom": 4.85, "band_gap_eV": 0.0, "states_at_fermi_level_per_eV_per_atom": 0.83, "unenhanced_sommerfeld_coefficient_mJ_per_K2_per_mol_of_atoms": 1.96, "density_g_per_cm3": 12.46, "volume_Å3_per_atom": 13.61, "magnetic_order": "ferrimagnetic", "kind_of_order_is_decided_in_this_method": true, "net_moment_μB_per_formula_unit": 1.6, "formation_energy_with_spin_orbit_eV_per_atom": -0.035, "band_gap_with_spin_orbit_eV": 0.0, "states_at_fermi_level_with_spin_orbit_per_eV_per_atom": 0.82, "dimensions_of_bonding": 3, "is_polar": false, "nearest_neighbours_Å": {"Fe–Ni": 2.67, "U–Fe": 2.67}, "neighbours": {"U": "8 Fe at 2.67 Å and 4 Ni at 2.71 Å [cuboctahedron]", "Fe": "4 U at 2.67 Å, 4 Ni at 2.67 Å and 4 Fe at 2.71 Å [cuboctahedron]", "Ni": "8 Fe at 2.67 Å and 4 U at 2.71 Å [cuboctahedron]"}, "shortest_distances_of_other_pairs_Å": {"U–U": 3.71, "Ni–Ni": 3.71}, "lowest_mixture_of_other_formulas": [{"formula": "UNi", "space_group": "Fd-3m", "share_of_atoms": 0.5, "formation_energy_eV_per_atom": -0.295, "structure_is_from": "Alexandria"}, {"formula": "Fe", "share_of_atoms": 0.5}], "energy_above_that_mixture_meV_per_atom": 159}, "notes_on_the_results": {"notes": ["The formation energy is relative to α-U, ferromagnetic bcc Fe and ferromagnetic fcc Ni.", "The relaxed crystal is itself among the listed phases, one from Alexandria."]}, "run_times": {"relaxation_and_ground_state": ["The learned potential PET-OMat, first guess at the structure, which DFT may not use (4 atoms): 13 s on 4 vCPUs (AMD EPYC).", "r²SCAN single point, 3 runs (4 atoms, spin-polarised): from 14 s (180 k-points) to 48 s (768 k-points, light settings) on 4 vCPUs (Intel Xeon), summing to 89 s.", "r²SCAN single point (8 atoms, 432 k-points, spin-polarised, light settings): 20 s on 16 vCPUs (Intel Xeon).", "r²SCAN relaxation (4 atoms, 686 k-points, spin-polarised, 7 steps): 2.0 min on 4 vCPUs (Intel Xeon).", "r²SCAN relaxation, 3 runs (spin-polarised): from 78 s (8 atoms, 350 k-points, 8 steps) to 2.2 min (8 atoms, 840 k-points, 5 steps) on 16 vCPUs (Intel Xeon), summing to 5.2 min.", "r²SCAN single point, 14 runs (light settings): from 8 s (4 atoms, 800 k-points) to 81 s (8 atoms, 400 k-points, spin-polarised) on 4 vCPUs (Intel Xeon), summing to 6.2 min.", "r²SCAN single point (8 atoms, 840 k-points, spin-polarised): 20 s on 16 vCPUs (Intel Xeon).", "r²SCAN single point with band energies (4 atoms, 3,744 k-points, bands at 322 k-points, spin-polarised): 13 s on 16 vCPUs (Intel Xeon).", "r²SCAN single point with density of states (4 atoms, 2,662 k-points, spin-polarised): 31 s on 4 vCPUs (Intel Xeon).", "r²SCAN+SOC single point with density of states (4 atoms, 2,662 k-points): 39 s on 16 vCPUs (Intel Xeon).", "Together these used 2.5 vCPU-hours."]}}